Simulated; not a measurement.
{"material": "amorphous SiO₂/largely crystalline HfO₂ with an oxide layer of 50% Hg and 50% Lu", "family": "dipole layers between amorphous silica and largely crystalline hafnia", "design": {"dopant": "Lu", "codopant": "Hg", "share": 50}, "added_cations_1e14_per_cm2": {"Hg": 3.63, "Lu": 3.63}, "method": "Learned potentials made this structure. NEP89 quenched the two films, and PET-MAD relaxed them, and then, with every mass set to 25 u, melted the middle of the stack at 5000 K, held it at 3200 K for 4.5 ps, cooled it to 1400 K in 9 ps and then to 100 K, and relaxed it. r²SCAN at 500 eV (PAW, Γ point, dipole correction) then relaxed it for up to 12 steps, towards 0.12 eV/Å. Atoms tagged 0 stayed where the potentials put them, and those tagged 2 moved as one body. The undoped stacks' and crystalline oxides' values were calculated beforehand in the DFT code, with the same PAW files. A threshold shift is the vacuum step of a blank, which is the same stack with a layer of HfO₂, less this stack's.", "check_against_measurements": "This method missed its check: for six elements, differences between mean shifts were 0.32 V off, where 0.25 was allowed and predicting no change gives 0.44. That supports a large change's direction, and not its size. The other quantities are unchecked. No measured shift was compared for Hg. No measured shift was compared for Lu.", "limits": "There is no silicon channel, gate metal or fixed charge, and the layer was put at the interface by hand. The potentials have no explicit long-range electrostatics. PET-MAD's energies favour large dipoles more than r²SCAN's do, so it probably exaggerates differences between layers. The slab's free faces can set its gap. The melt's height is fixed by an assumed volume for each oxide, which the added thickness mostly repeats.", "note": "This is one small glass. Its step scatters from glass to glass by 0.6 to 1.2 V, depending on the layer, so only the mean of many is a prediction. A state's shares are as the DFT code divides it among the atoms, and another division would give other shares.", "zero_of_the_shifts": "The blank only adds HfO₂ to HfO₂, which should shift nothing, yet its vacuum step lies 0.26 ± 0.05 V from that of the stack with no layer, for an unknown cause. So the zero of these shifts is unsure by about that much, and those from the blank were mostly more negative than the measured ones.", "r2SCAN": {"vacuum_step_hafnia_less_silica_eV": -1.024, "slab_gap_eV": 1.538, "highest_filled_state_shares": {"Si": 0.0, "O": 0.95, "Hf": 0.05, "Hg": 0.0, "Lu": 0.0}, "lowest_empty_state_shares": {"Si": 0.02, "O": 0.5, "Hf": 0.01, "Hg": 0.46, "Lu": 0.02}, "threshold_shift_V": -0.137, "largest_force_left_eV_per_angstrom": 0.415, "dopants": {"Hg": {"effective_coordination_number": 2.82, "oxygen_bond_angstrom": 2.123, "share_of_its_oxygens_on_Si": 0.64, "share_of_its_oxygens_on_Hf": 0.36}, "Lu": {"effective_coordination_number": 4.85, "oxygen_bond_angstrom": 2.161, "share_of_its_oxygens_on_Si": 0.33, "share_of_its_oxygens_on_Hf": 0.56}}, "Si_O_Si_bridges": 43, "oxygens_on_one_Si": 11, "O_O_bonds": 0}, "structure_from_the_learned_potentials": {"cell_angstrom": [10.5, 10.5, 29.0], "elements": "Si Si O O Si O Si O Si Si O O O O O O Si O O Si O O Si O O O O O Si O O O O Si O O Si Si O O Si O Si Si O O Si Si O O O O O O Si O O O O O O O Si O O Si O Si Si O O Si O O O O O O Hf O Hf O O O Hf O O O O O O O Hf O O Hf O O O Hf O Hf Hf Hf Hf O Hf O Hf Hf O Hf O O O O O Hf O O Hf Hf O O Hf Hf O O O O O O O O O Hf Hf O O O Hf O Hf Hf Hg O O Hg O Lu O Hg Lu O O O Lu O O O Lu Hg", "tags": "010100001110000111011110010011111110011000011100010101100011100111101110222111122111211111221222111121221221211221212112212121111211122211211112111111111111111111", "positions_angstrom": [[4.026, 0.804, 6.017], [9.399, 3.387, 10.348], [7.85, 9.579, 5.171], [7.994, 6.57, 9.548], [6.425, 9.243, 5.928], [7.815, 1.216, 8.385], [9.622, 6.257, 5.846], [5.628, 2.714, 8.664], [5.049, 8.516, 10.774], [2.629, 1.758, 11.086], [10.135, 7.491, 10.582], [0.784, 2.546, 5.326], [5.471, 4.987, 5.377], [0.204, 5.222, 5.146], [9.85, 6.064, 7.465], [5.787, 7.856, 9.454], [6.989, 2.214, 9.376], [1.613, 9.776, 9.134], [6.724, 6.075, 7.438], [6.506, 6.486, 8.97], [10.279, 4.476, 9.553], [1.264, 5.524, 11.637], [1.805, 4.361, 12.662], [9.876, 7.841, 5.499], [8.093, 5.905, 5.336], [5.846, 9.713, 11.583], [2.8, 4.302, 5.265], [1.184, 4.244, 7.339], [7.607, 6.636, 13.321], [6.673, 1.511, 10.794], [1.452, 6.324, 9.13], [2.442, 1.749, 9.445], [6.833, 7.082, 16.282], [4.684, 4.017, 8.999], [5.649, 5.26, 9.599], [3.598, 0.368, 7.55], [8.024, 10.09, 8.294], [1.078, 6.778, 10.669], [4.602, 7.314, 11.696], [4.524, 2.376, 5.861], [1.084, 0.961, 5.629], [5.212, 10.276, 5.544], [9.383, 9.387, 5.741], [8.581, 7.768, 10.443], [3.293, 4.663, 13.116], [1.947, 0.26, 11.523], [1.238, 4.073, 5.727], [2.177, 0.593, 8.339], [4.113, 4.438, 7.518], [7.258, 9.837, 15.869], [6.049, 7.687, 5.53], [3.847, 9.415, 10.18], [2.629, 0.649, 5.148], [8.286, 9.248, 9.725], [6.35, 8.5, 15.579], [6.734, 9.429, 7.531], [9.28, 9.691, 7.346], [1.032, 0.646, 7.217], [7.935, 3.481, 9.616], [3.786, 3.908, 10.298], [1.923, 8.052, 11.222], [10.432, 10.447, 5.048], [4.257, 4.004, 5.96], [4.796, 8.919, 15.862], [6.477, 5.519, 13.074], [2.29, 9.471, 10.565], [10.055, 1.925, 10.15], [0.467, 5.274, 8.359], [5.628, 0.831, 11.853], [7.978, 7.501, 11.937], [0.736, 4.214, 13.908], [6.55, 6.152, 5.844], [5.548, 9.874, 23.14], [8.014, 8.454, 21.798], [2.999, 9.997, 23.254], [9.586, 0.88, 17.435], [9.147, 3.742, 11.908], [0.246, 1.384, 21.192], [9.219, 3.599, 13.883], [0.022, 10.025, 23.297], [9.85, 1.451, 22.944], [9.36, 5.368, 17.203], [1.562, 4.712, 17.19], [1.471, 6.545, 14.366], [9.617, 4.788, 22.811], [1.754, 1.49, 17.383], [1.62, 3.13, 19.515], [9.723, 6.597, 19.31], [7.044, 6.475, 19.751], [0.305, 4.821, 21.142], [3.11, 6.655, 23.181], [8.038, 4.603, 21.627], [0.74, 8.095, 18.663], [0.614, 3.114, 23.09], [8.483, 6.48, 23.272], [6.77, 10.059, 21.571], [0.61, 7.293, 16.868], [9.664, 3.176, 18.779], [4.579, 6.406, 18.538], [8.088, 6.873, 18.127], [5.578, 1.398, 21.335], [0.358, 4.917, 18.955], [4.253, 8.337, 22.692], [1.943, 3.11, 21.565], [3.417, 10.2, 16.788], [2.766, 8.364, 21.278], [1.655, 10.06, 21.647], [4.479, 3.236, 18.663], [4.305, 1.151, 22.945], [5.755, 1.692, 19.203], [5.363, 5.254, 21.178], [9.675, 8.13, 22.849], [0.423, 6.54, 23.153], [5.343, 8.551, 20.905], [2.844, 4.902, 21.337], [4.594, 10.499, 18.533], [5.831, 1.841, 23.952], [8.41, 3.434, 17.166], [9.174, 8.718, 18.092], [8.701, 3.06, 23.653], [6.979, 6.429, 21.754], [0.432, 5.572, 15.753], [8.089, 0.97, 22.223], [6.674, 3.208, 20.04], [4.373, 5.038, 22.846], [4.707, 8.323, 18.939], [6.573, 8.576, 18.21], [1.037, 10.097, 19.529], [2.808, 8.678, 18.068], [3.53, 3.115, 23.015], [6.94, 1.781, 17.445], [0.308, 8.293, 21.275], [10.076, 3.367, 15.902], [5.602, 6.867, 23.128], [2.783, 1.246, 21.423], [1.737, 6.564, 21.583], [5.661, 4.84, 19.224], [4.627, 3.77, 15.603], [6.062, 4.393, 23.632], [8.847, 5.911, 14.107], [0.477, 1.501, 18.974], [6.861, 8.021, 14.052], [7.871, 10.195, 17.805], [6.891, 2.908, 22.713], [9.66, 0.686, 11.745], [6.06, 1.125, 13.372], [7.229, 0.222, 19.657], [5.659, 5.466, 15.675], [7.037, 4.82, 17.752], [3.127, 3.206, 17.09], [4.148, 1.417, 16.217], [1.696, 8.427, 14.713], [5.915, 2.033, 15.275], [4.169, 1.49, 11.567], [7.625, 3.343, 15.203], [1.848, 10.297, 15.397], [0.273, 1.268, 15.695], [9.717, 1.671, 13.935], [1.796, 2.865, 11.916], [1.68, 6.502, 19.504], [4.757, 5.28, 11.839], [8.144, 9.775, 13.246]]}, "structure_after_r2SCAN": {"cell_angstrom": [10.5, 10.5, 29.0], "elements": "Si Si O O Si O Si O Si Si O O O O O O Si O O Si O O Si O O O O O Si O O O O Si O O Si Si O O Si O Si Si O O Si Si O O O O O O Si O O O O O O O Si O O Si O Si Si O O Si O O O O O O Hf O Hf O O O Hf O O O O O O O Hf O O Hf O O O Hf O Hf Hf Hf Hf O Hf O Hf Hf O Hf O O O O O Hf O O Hf Hf O O Hf Hf O O O O O O O O O Hf Hf O O O Hf O Hf Hf Hg O O Hg O Lu O Hg Lu O O O Lu O O O Lu Hg", "tags": "010100001110000111011110010011111110011000011100010101100011100111101110222111122111211111221222111121221221211221212112212121111211122211211112111111111111111111", "positions_angstrom": [[4.026, 0.804, 6.017], [9.367, 3.409, 10.297], [7.85, 9.579, 5.171], [7.854, 6.556, 9.704], [6.425, 9.243, 5.928], [7.815, 1.216, 8.385], [9.622, 6.257, 5.846], [5.628, 2.714, 8.664], [5.053, 8.556, 10.742], [2.864, 2.061, 10.931], [10.188, 7.467, 10.28], [0.784, 2.546, 5.326], [5.471, 4.987, 5.377], [0.204, 5.222, 5.146], [9.85, 6.064, 7.465], [5.703, 7.863, 9.398], [7.014, 2.233, 9.345], [1.608, 9.825, 9.176], [6.724, 6.075, 7.438], [6.432, 6.485, 8.964], [10.269, 4.532, 9.588], [1.308, 5.63, 11.605], [1.831, 4.453, 12.619], [9.876, 7.841, 5.499], [8.093, 5.905, 5.336], [5.924, 9.725, 11.526], [2.8, 4.302, 5.265], [1.184, 4.244, 7.339], [7.709, 6.769, 13.169], [6.78, 1.538, 10.78], [1.556, 6.279, 9.085], [2.472, 1.827, 9.341], [6.994, 7.07, 16.05], [4.641, 3.961, 8.983], [5.504, 5.271, 9.583], [3.598, 0.368, 7.55], [8.024, 10.09, 8.294], [1.142, 6.849, 10.576], [4.582, 7.379, 11.69], [4.524, 2.376, 5.861], [1.084, 0.961, 5.629], [5.212, 10.276, 5.544], [9.383, 9.387, 5.741], [8.646, 7.804, 10.364], [3.341, 4.671, 13.064], [2.094, 0.474, 11.468], [1.238, 4.073, 5.727], [2.177, 0.593, 8.339], [4.113, 4.438, 7.518], [7.487, 9.764, 15.717], [6.049, 7.687, 5.53], [3.872, 9.496, 10.188], [2.629, 0.649, 5.148], [8.286, 9.269, 9.713], [6.48, 8.5, 15.46], [6.734, 9.429, 7.531], [9.28, 9.691, 7.346], [1.032, 0.646, 7.217], [7.911, 3.546, 9.566], [3.775, 3.69, 10.323], [1.875, 8.173, 11.209], [10.432, 10.447, 5.048], [4.257, 4.004, 5.96], [4.947, 8.953, 15.726], [6.64, 5.65, 12.774], [2.326, 9.601, 10.599], [9.991, 1.942, 10.0], [0.467, 5.274, 8.359], [5.73, 0.841, 11.8], [8.313, 7.751, 11.967], [0.722, 4.222, 13.822], [6.55, 6.152, 5.844], [5.886, 9.863, 22.968], [8.352, 8.444, 21.626], [3.336, 9.987, 23.082], [9.797, 0.811, 17.375], [9.144, 3.645, 11.899], [0.578, 1.392, 21.028], [9.142, 3.862, 13.885], [0.359, 10.014, 23.124], [10.188, 1.44, 22.772], [9.585, 5.307, 17.067], [1.752, 4.638, 17.057], [1.651, 6.507, 14.239], [9.955, 4.778, 22.639], [1.914, 1.387, 17.25], [1.935, 3.08, 19.315], [9.948, 6.582, 19.169], [7.311, 6.449, 19.586], [0.64, 4.786, 20.975], [3.447, 6.644, 23.009], [8.376, 4.592, 21.455], [0.964, 8.087, 18.567], [0.951, 3.103, 22.918], [8.821, 6.47, 23.099], [7.107, 10.048, 21.398], [0.854, 7.27, 16.756], [9.959, 3.162, 18.622], [4.83, 6.39, 18.41], [8.336, 6.843, 17.946], [5.916, 1.388, 21.163], [0.582, 4.913, 18.836], [4.591, 8.326, 22.52], [2.281, 3.099, 21.392], [3.547, 10.196, 16.671], [3.104, 8.353, 21.106], [1.992, 10.05, 21.475], [4.718, 3.202, 18.738], [4.643, 1.14, 22.772], [6.015, 1.638, 19.012], [5.808, 5.0, 21.032], [10.013, 8.119, 22.676], [0.761, 6.53, 22.98], [5.668, 8.541, 20.731], [3.181, 4.891, 21.165], [4.851, 10.47, 18.373], [6.168, 1.83, 23.78], [8.441, 3.392, 17.248], [9.415, 8.673, 17.905], [9.038, 3.05, 23.48], [7.317, 6.418, 21.582], [0.685, 5.574, 15.708], [8.426, 0.96, 22.051], [7.291, 3.157, 19.185], [4.71, 5.027, 22.674], [4.935, 8.324, 18.796], [6.789, 8.533, 18.011], [1.299, 10.074, 19.401], [3.03, 8.669, 17.951], [3.867, 3.104, 22.843], [7.094, 1.629, 17.126], [0.633, 8.26, 21.091], [10.025, 3.174, 15.719], [5.939, 6.856, 22.956], [3.121, 1.235, 21.251], [2.074, 6.554, 21.411], [5.933, 4.849, 19.046], [4.644, 3.845, 15.644], [6.399, 4.383, 23.46], [8.9, 5.947, 13.97], [0.69, 1.472, 18.867], [6.937, 8.126, 13.878], [8.095, 10.133, 17.641], [7.228, 2.897, 22.541], [10.283, 1.132, 11.87], [6.221, 1.11, 13.321], [7.498, 0.19, 19.482], [5.652, 5.55, 15.653], [7.204, 4.977, 17.474], [3.27, 3.133, 17.214], [4.286, 1.441, 16.204], [1.88, 8.4, 14.547], [5.959, 2.155, 15.2], [4.302, 1.543, 11.566], [7.622, 3.49, 15.129], [2.026, 10.269, 15.226], [0.418, 1.224, 15.623], [9.563, 1.18, 13.848], [1.82, 2.965, 11.836], [1.933, 6.482, 19.338], [4.798, 5.343, 11.8], [8.117, 10.073, 13.423]]}, "run_times": ["melt and quench of 2 cells with the learned potential PET-MAD, 64 runs (162 atoms): 2,402 to 5,779 s each on 4 vCPUs (AMD EPYC, Intel Xeon).", "r²SCAN relaxation, 122 runs (162 atoms): 155 to 1,559 s each on 16 vCPUs (AMD EPYC, Intel Xeon).", "HSE06 single point, 3 runs (162 atoms): 502 to 911 s each on 16 vCPUs (AMD EPYC, Intel Xeon)."]}